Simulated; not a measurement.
{"material": "amorphous Si₀.₇Y₀.₃O₁.₃₅N₀.₃₄ on GaN", "family": "amorphous insulators on GaN and silicon carbide", "design": {"channel": "GaN", "host": "Si", "guest": "Y", "share": 0.3, "nitrogen": 0.2}, "what": "one periodic stack of amorphous Si₀.₇Y₀.₃O₁.₃₅N₀.₃₄ and GaN(0001), with two interfaces", "formula": "Ga120Y13H18N137O65Si31", "method": "Quenched from the melt with the learned potential PET-MAD, and partly relaxed in r²SCAN with the channel's inner planes held. The barriers use this stack's line-up, HSE06 edges for the channel, and dielectric-dependent PBE0 edges for the vibrating glass. The channel is two mirrored halves, whose backs are capped with hydrogen and face each other across a gap.", "check_against_measurements": {"summary": "Barriers for holes were compared with 18 photoemission values from three groups, mostly of simple oxides on GaN. A change of insulator within one group's values was 0.63 eV off, against 1.03 eV for predicting no change, but among the metal oxides alone it was hardly better than predicting no change. Barriers for electrons failed the same check (1.6 eV off, no better than no change), and oxynitrides, the interface's own dipole and the other properties are unchecked.", "properties": {"barrier for holes": {"bar": "missed, with an error in a change of 0.63 eV, where 0.5 was allowed and predicting no change gives 1.03", "least_change_taken_as_resolved": "0.65 eV"}}, "failed": {"barrier for electrons": "an error in a change of 1.63 eV, against a bar of 0.50 and 1.60 for predicting no change"}}, "known_limit": "Against 12 measured cases on GaN and SiC, ten of this method's conduction edges were within about 0.8 eV, as often high as low. MgO's was about 3 eV too low, and that of an oxide of Al and Ti 1.5 eV too high. So a change in the barrier for electrons between insulators was no better than predicting none.", "caveats": ["By our own rule, a cell is partly crystallised if its cations' strongest Bragg peak is over half a perfect crystal's. Glassy ones have 0.15 to 0.4 of it, and some lie between.", "The hybrid's gaps of these glasses can miss those of real films by about 2 eV either way. Silica's is 9.9 eV against a measured 8.9 (Afanas'ev and Stesmans, 2000), and MgO's barriers on GaN are 2.3 eV for holes and 0.1 for electrons, against a measured 1.2 and 2.8 (Supardan and colleagues, 2019)."], "against_photoemission": "This very pair wasn't compared. In the check's SiO₂ on GaN, the barrier for holes is within 0.1 eV of the median of 2 series of measurements (whose values span 1.2 eV). Nitrogen moves the valence edge, and this design may miss by another amount.", "quench_ps": 13.8, "partly_crystallised": false, "strongest_bragg_peak_of_the_cations": 0.172, "barriers_ev": {"electrons": 2.755, "holes": 0.317}, "r2scan_gap_at_one_k_point_ev": 0.974, "largest_force_left_ev_angstrom": 0.091, "structure_from_learned_potential": {"lattice_angstrom": [[9.567, 5.524, 0.0], [-9.567, 5.524, 0.0], [0.0, 0.0, 46.405]], "sites_fractional": [["Ga", 0.9914, 0.505, 0.6045], ["Ga", 0.1707, 0.8361, 0.6054], ["Ga", 0.0, 0.0001, 0.5987], ["Ga", 0.1571, 0.3262, 0.6064], ["Ga", 0.331, 0.6617, 0.6072], ["Ga", 0.3355, 0.1704, 0.6021], ["Ga", 0.4947, 0.4966, 0.6016], ["Ga", 0.6662, 0.8428, 0.6053], ["Ga", 0.4996, 0.0041, 0.601], ["Ga", 0.6649, 0.3374, 0.6046], ["Ga", 0.8244, 0.668, 0.6083], ["Ga", 0.8313, 0.1731, 0.6046], ["N", 0.1676, 0.6675, 0.5925], ["N", 0.3315, 0.0003, 0.589], ["N", 0.1656, 0.1669, 0.5899], ["N", 0.3232, 0.4935, 0.5916], ["N", 0.4947, 0.8318, 0.5914], ["N", 0.4994, 0.335, 0.5881], ["N", 0.6588, 0.672, 0.5908], ["N", 0.8342, 0.0043, 0.5913], ["N", 0.6653, 0.1711, 0.5894], ["N", 0.8267, 0.5065, 0.5902], ["N", 0.9999, 0.8315, 0.5923], ["N", 0.9973, 0.3386, 0.5917], ["Ga", 0.1674, 0.6667, 0.5496], ["Ga", 0.3328, 0.9998, 0.5478], ["Ga", 0.168, 0.1684, 0.5477], ["Ga", 0.3315, 0.4991, 0.5491], ["Ga", 0.4988, 0.8318, 0.5489], ["Ga", 0.5009, 0.3337, 0.5475], ["Ga", 0.6663, 0.6675, 0.549], ["Ga", 0.8319, 0.0003, 0.5481], ["Ga", 0.6667, 0.1683, 0.548], ["Ga", 0.8318, 0.5008, 0.5488], ["Ga", 0.9997, 0.8307, 0.5489], ["Ga", 1.0, 0.3345, 0.5493], ["N", 0.0, 0.5, 0.5349], ["N", 0.1667, 0.8333, 0.5349], ["N", 0.0, 0.0, 0.5349], ["N", 0.1667, 0.3333, 0.5349], ["N", 0.3333, 0.6667, 0.5349], ["N", 0.3333, 0.1667, 0.5349], ["N", 0.5, 0.5, 0.5349], ["N", 0.6667, 0.8333, 0.5349], ["N", 0.5, 0.0, 0.5349], ["N", 0.6667, 0.3333, 0.5349], ["N", 0.8333, 0.6667, 0.5349], ["N", 0.8333, 0.1667, 0.5349], ["Ga", 0.0, 0.5, 0.4927], ["Ga", 0.1667, 0.8333, 0.4927], ["Ga", 0.0, 0.0, 0.4927], ["Ga", 0.1667, 0.3333, 0.4927], ["Ga", 0.3333, 0.6667, 0.4927], ["Ga", 0.3333, 0.1667, 0.4927], ["Ga", 0.5, 0.5, 0.4927], ["Ga", 0.6667, 0.8333, 0.4927], ["Ga", 0.5, 0.0, 0.4927], ["Ga", 0.6667, 0.3333, 0.4927], ["Ga", 0.8333, 0.6667, 0.4927], ["Ga", 0.8333, 0.1667, 0.4927], ["N", 0.1667, 0.6667, 0.4789], ["N", 0.3333, 1.0, 0.4789], ["N", 0.1667, 0.1667, 0.4789], ["N", 0.3333, 0.5, 0.4789], ["N", 0.5, 0.8333, 0.4789], ["N", 0.5, 0.3333, 0.4789], ["N", 0.6667, 0.6667, 0.4789], ["N", 0.8333, 1.0, 0.4789], ["N", 0.6667, 0.1667, 0.4789], ["N", 0.8333, 0.5, 0.4789], ["N", 0.0, 0.8333, 0.4789], ["N", 1.0, 0.3333, 0.4789], ["Ga", 0.1667, 0.6667, 0.4367], ["Ga", 0.3333, 1.0, 0.4367], ["Ga", 0.1667, 0.1667, 0.4367], ["Ga", 0.3333, 0.5, 0.4367], ["Ga", 0.5, 0.8333, 0.4367], ["Ga", 0.5, 0.3333, 0.4367], ["Ga", 0.6667, 0.6667, 0.4367], ["Ga", 0.8333, 1.0, 0.4367], ["Ga", 0.6667, 0.1667, 0.4367], ["Ga", 0.8333, 0.5, 0.4367], ["Ga", 0.0, 0.8333, 0.4367], ["Ga", 1.0, 0.3333, 0.4367], ["N", 0.0, 0.5, 0.4229], ["N", 0.1667, 0.8333, 0.4229], ["N", 0.0, 0.0, 0.4229], ["N", 0.1667, 0.3333, 0.4229], ["N", 0.3333, 0.6667, 0.4229], ["N", 0.3333, 0.1667, 0.4229], ["N", 0.5, 0.5, 0.4229], ["N", 0.6667, 0.8333, 0.4229], ["N", 0.5, 0.0, 0.4229], ["N", 0.6667, 0.3333, 0.4229], ["N", 0.8333, 0.6667, 0.4229], ["N", 0.8333, 0.1667, 0.4229], ["Ga", 0.0, 0.5, 0.3808], ["Ga", 0.1667, 0.8333, 0.3808], ["Ga", 0.0, 0.0, 0.3808], ["Ga", 0.1667, 0.3333, 0.3808], ["Ga", 0.3333, 0.6667, 0.3808], ["Ga", 0.3333, 0.1667, 0.3808], ["Ga", 0.5, 0.5, 0.3808], ["Ga", 0.6667, 0.8333, 0.3808], ["Ga", 0.5, 0.0, 0.3808], ["Ga", 0.6667, 0.3333, 0.3808], ["Ga", 0.8333, 0.6667, 0.3808], ["Ga", 0.8333, 0.1667, 0.3808], ["N", 0.1667, 0.6667, 0.367], ["N", 0.3333, 1.0, 0.367], ["N", 0.1667, 0.1667, 0.367], ["N", 0.3333, 0.5, 0.367], ["N", 0.5, 0.8333, 0.367], ["N", 0.5, 0.3333, 0.367], ["N", 0.6667, 0.6667, 0.367], ["N", 0.8333, 1.0, 0.367], ["N", 0.6667, 0.1667, 0.367], ["N", 0.8333, 0.5, 0.367], ["N", 0.0, 0.8333, 0.367], ["N", 1.0, 0.3333, 0.367], ["H", 0.3333, 1.0, 0.345], ["H", 0.1667, 0.1667, 0.345], ["H", 0.3333, 0.5, 0.345], ["H", 0.5, 0.8333, 0.345], ["H", 0.6667, 0.6667, 0.345], ["H", 0.6667, 0.1667, 0.345], ["H", 0.8333, 0.5, 0.345], ["H", 0.0, 0.8333, 0.345], ["H", 1.0, 0.3333, 0.345], ["Ga", 0.0125, 0.5065, 0.9965], ["Ga", 0.1763, 0.8312, 0.9993], ["Ga", 0.0048, 0.0039, 0.9998], ["Ga", 0.1748, 0.3336, 0.0063], ["Ga", 0.3425, 0.6679, 0.0055], ["Ga", 0.3508, 0.162, 0.0025], ["Ga", 0.5101, 0.5031, 0.0029], ["Ga", 0.6771, 0.8375, 0.9998], ["Ga", 0.5013, 0.0095, 0.0041], ["Ga", 0.6843, 0.3388, 0.9957], ["Ga", 0.8378, 0.6683, 0.9926], ["Ga", 0.8359, 0.1664, 0.0019], ["N", 0.1712, 0.6644, 0.0147], ["N", 0.3292, 0.9926, 0.0177], ["N", 0.1793, 0.165, 0.0138], ["N", 0.3418, 0.5006, 0.0172], ["N", 0.5078, 0.8406, 0.0138], ["N", 0.5141, 0.3346, 0.0124], ["N", 0.6772, 0.6703, 0.0134], ["N", 0.8438, 0.0064, 0.0156], ["N", 0.6722, 0.1732, 0.0146], ["N", 0.8458, 0.5071, 0.011], ["N", 0.005, 0.8333, 0.01], ["N", 0.0051, 0.3371, 0.0127], ["Ga", 0.1655, 0.666, 0.0564], ["Ga", 0.3316, 0.9981, 0.0582], ["Ga", 0.1676, 0.1642, 0.0565], ["Ga", 0.335, 0.5004, 0.0582], ["Ga", 0.5023, 0.835, 0.0565], ["Ga", 0.503, 0.3335, 0.0557], ["Ga", 0.6701, 0.6683, 0.0554], ["Ga", 0.8347, 0.0008, 0.0566], ["Ga", 0.6678, 0.1691, 0.0564], ["Ga", 0.8351, 0.502, 0.0539], ["Ga", 0.9996, 0.8319, 0.054], ["Ga", 0.9992, 0.3349, 0.0559], ["N", 0.0, 0.5, 0.0698], ["N", 0.1667, 0.8333, 0.0698], ["N", 0.0, 0.0, 0.0698], ["N", 0.1667, 0.3333, 0.0698], ["N", 0.3333, 0.6667, 0.0698], ["N", 0.3333, 0.1667, 0.0698], ["N", 0.5, 0.5, 0.0698], ["N", 0.6667, 0.8333, 0.0698], ["N", 0.5, 0.0, 0.0698], ["N", 0.6667, 0.3333, 0.0698], ["N", 0.8333, 0.6667, 0.0698], ["N", 0.8333, 0.1667, 0.0698], ["Ga", 0.0, 0.5, 0.1119], ["Ga", 0.1667, 0.8333, 0.1119], ["Ga", 0.0, 0.0, 0.1119], ["Ga", 0.1667, 0.3333, 0.1119], ["Ga", 0.3333, 0.6667, 0.1119], ["Ga", 0.3333, 0.1667, 0.1119], ["Ga", 0.5, 0.5, 0.1119], ["Ga", 0.6667, 0.8333, 0.1119], ["Ga", 0.5, 0.0, 0.1119], ["Ga", 0.6667, 0.3333, 0.1119], ["Ga", 0.8333, 0.6667, 0.1119], ["Ga", 0.8333, 0.1667, 0.1119], ["N", 0.1667, 0.6667, 0.1257], ["N", 0.3333, 1.0, 0.1257], ["N", 0.1667, 0.1667, 0.1257], ["N", 0.3333, 0.5, 0.1257], ["N", 0.5, 0.8333, 0.1257], ["N", 0.5, 0.3333, 0.1257], ["N", 0.6667, 0.6667, 0.1257], ["N", 0.8333, 1.0, 0.1257], ["N", 0.6667, 0.1667, 0.1257], ["N", 0.8333, 0.5, 0.1257], ["N", 0.0, 0.8333, 0.1257], ["N", 1.0, 0.3333, 0.1257], ["Ga", 0.1667, 0.6667, 0.1679], ["Ga", 0.3333, 1.0, 0.1679], ["Ga", 0.1667, 0.1667, 0.1679], ["Ga", 0.3333, 0.5, 0.1679], ["Ga", 0.5, 0.8333, 0.1679], ["Ga", 0.5, 0.3333, 0.1679], ["Ga", 0.6667, 0.6667, 0.1679], ["Ga", 0.8333, 1.0, 0.1679], ["Ga", 0.6667, 0.1667, 0.1679], ["Ga", 0.8333, 0.5, 0.1679], ["Ga", 0.0, 0.8333, 0.1679], ["Ga", 1.0, 0.3333, 0.1679], ["N", 0.0, 0.5, 0.1817], ["N", 0.1667, 0.8333, 0.1817], ["N", 0.0, 0.0, 0.1817], ["N", 0.1667, 0.3333, 0.1817], ["N", 0.3333, 0.6667, 0.1817], ["N", 0.3333, 0.1667, 0.1817], ["N", 0.5, 0.5, 0.1817], ["N", 0.6667, 0.8333, 0.1817], ["N", 0.5, 0.0, 0.1817], ["N", 0.6667, 0.3333, 0.1817], ["N", 0.8333, 0.6667, 0.1817], ["N", 0.8333, 0.1667, 0.1817], ["Ga", 0.0, 0.5, 0.2239], ["Ga", 0.1667, 0.8333, 0.2239], ["Ga", 0.0, 0.0, 0.2239], ["Ga", 0.1667, 0.3333, 0.2239], ["Ga", 0.3333, 0.6667, 0.2239], ["Ga", 0.3333, 0.1667, 0.2239], ["Ga", 0.5, 0.5, 0.2239], ["Ga", 0.6667, 0.8333, 0.2239], ["Ga", 0.5, 0.0, 0.2239], ["Ga", 0.6667, 0.3333, 0.2239], ["Ga", 0.8333, 0.6667, 0.2239], ["Ga", 0.8333, 0.1667, 0.2239], ["N", 0.1667, 0.6667, 0.2377], ["N", 0.3333, 1.0, 0.2377], ["N", 0.1667, 0.1667, 0.2377], ["N", 0.3333, 0.5, 0.2377], ["N", 0.5, 0.8333, 0.2377], ["N", 0.5, 0.3333, 0.2377], ["N", 0.6667, 0.6667, 0.2377], ["N", 0.8333, 1.0, 0.2377], ["N", 0.6667, 0.1667, 0.2377], ["N", 0.8333, 0.5, 0.2377], ["N", 0.0, 0.8333, 0.2377], ["N", 1.0, 0.3333, 0.2377], ["H", 0.3333, 1.0, 0.2596], ["H", 0.1667, 0.1667, 0.2596], ["H", 0.3333, 0.5, 0.2596], ["H", 0.5, 0.8333, 0.2596], ["H", 0.6667, 0.6667, 0.2596], ["H", 0.6667, 0.1667, 0.2596], ["H", 0.8333, 0.5, 0.2596], ["H", 0.0, 0.8333, 0.2596], ["H", 1.0, 0.3333, 0.2596], ["O", 0.9546, 0.5363, 0.6408], ["O", 0.3671, 0.8264, 0.8312], ["O", 0.6187, 0.6951, 0.7087], ["O", 0.4165, 0.0582, 0.8595], ["N", 0.2521, 0.8286, 0.9618], ["Si", 0.9773, 0.5645, 0.6743], ["O", 0.9315, 0.3122, 0.8023], ["O", 0.7849, 0.1575, 0.6421], ["O", 0.7533, 0.0897, 0.8305], ["O", 0.1998, 0.3384, 0.9657], ["O", 0.7778, 0.0516, 0.9156], ["Si", 0.3196, 0.2381, 0.7647], ["N", 0.3666, 0.1755, 0.6417], ["O", 0.005, 0.7081, 0.6878], ["Si", 0.2766, 0.1138, 0.9069], ["O", 0.8599, 0.9988, 0.7915], ["Y", 0.5332, 0.8064, 0.7341], ["Si", 0.0383, 0.6863, 0.8303], ["Si", 0.7625, 0.5048, 0.9355], ["O", 0.0699, 0.5436, 0.9556], ["Si", 0.3297, 0.3235, 0.703], ["O", 0.9545, 0.5317, 0.7484], ["O", 0.1003, 0.5731, 0.8342], ["O", 0.795, 0.1639, 0.9628], ["N", 0.8696, 0.3534, 0.8583], ["O", 0.3105, 0.7259, 0.7796], ["O", 0.6463, 0.3479, 0.6436], ["O", 0.3542, 0.0208, 0.6883], ["Si", 0.3814, 0.4968, 0.7863], ["Y", 0.2186, 0.8033, 0.702], ["O", 0.4183, 0.6136, 0.8137], ["O", 0.0924, 0.2462, 0.6423], ["Y", 0.9328, 0.9374, 0.7524], ["Si", 0.2862, 0.5593, 0.895], ["O", 0.6757, 0.2728, 0.814], ["O", 0.0141, 0.0496, 0.9603], ["Si", 0.0532, 0.4317, 0.855], ["O", 0.1501, 0.1187, 0.7705], ["O", 0.6452, 0.8848, 0.6458], ["Si", 0.9639, 0.6873, 0.761], ["O", 0.7511, 0.3793, 0.9565], ["O", 0.6947, 0.8282, 0.8351], ["O", 0.1015, 0.8153, 0.7428], ["Si", 0.3937, 0.9756, 0.9476], ["Y", 0.8353, 0.8529, 0.9267], ["N", 0.719, 0.8788, 0.962], ["O", 0.0461, 0.0285, 0.8393], ["O", 0.252, 0.1791, 0.936], ["O", 0.4799, 0.496, 0.9642], ["Y", 0.0886, 0.5168, 0.7848], ["Si", 0.8069, 0.4686, 0.8676], ["Si", 0.8343, 0.4002, 0.7279], ["Si", 0.3038, 0.9286, 0.8388], ["Si", 0.0353, 0.9221, 0.8636], ["O", 0.1287, 0.0158, 0.8921], ["Si", 0.6535, 0.0328, 0.658], ["N", 0.2533, 0.4167, 0.6868], ["O", 0.3966, 0.5947, 0.8703], ["O", 0.8643, 0.435, 0.6942], ["Si", 0.7259, 0.9491, 0.8127], ["O", 0.3533, 0.6349, 0.6466], ["N", 0.1327, 0.8379, 0.8503], ["Si", 0.8017, 0.2535, 0.8248], ["O", 0.1093, 0.3345, 0.8441], ["O", 0.3888, 0.2507, 0.8879], ["O", 0.3251, 0.6172, 0.9653], ["Si", 0.1106, 0.2549, 0.6768], ["N", 0.395, 0.3501, 0.7954], ["O", 0.5017, 0.017, 0.6433], ["O", 0.4537, 0.1035, 0.9713], ["Si", 0.3562, 0.0282, 0.6538], ["Si", 0.2248, 0.6752, 0.9472], ["Si", 0.8145, 0.126, 0.7113], ["O", 0.1843, 0.1736, 0.6929], ["O", 0.843, 0.4884, 0.9041], ["Si", 0.5577, 0.3374, 0.8933], ["O", 0.3258, 0.0312, 0.8121], ["Y", 0.8781, 0.2829, 0.9179], ["N", 0.0413, 0.7026, 0.7943], ["O", 0.4158, 0.9283, 0.7361], ["N", 0.8271, 0.6623, 0.9512], ["Y", 0.6192, 0.6714, 0.865], ["O", 0.4875, 0.6099, 0.7622], ["N", 0.3605, 0.3507, 0.738], ["O", 0.4894, 0.4677, 0.6412], ["O", 0.0449, 0.2415, 0.9207], ["O", 0.3129, 0.4644, 0.9188], ["N", 0.3601, 0.0241, 0.9152], ["Y", 0.607, 0.5311, 0.736], ["O", 0.8836, 0.8199, 0.8794], ["Y", 0.2827, 0.9173, 0.7712], ["O", 0.3955, 0.1433, 0.759], ["Si", 0.4208, 0.7589, 0.8056], ["O", 0.3687, 0.705, 0.701], ["Si", 0.3412, 0.4832, 0.9524], ["O", 0.6023, 0.7633, 0.9074], ["N", 0.4872, 0.3463, 0.6909], ["Si", 0.1171, 0.1955, 0.9438], ["Y", 0.519, 0.1536, 0.719], ["O", 0.6096, 0.2152, 0.8968], ["N", 0.5265, 0.9399, 0.9417], ["O", 0.1313, 0.5752, 0.6812], ["O", 0.9595, 0.195, 0.6926], ["Si", 0.7054, 0.0084, 0.9472], ["Si", 0.501, 0.3337, 0.6549], ["O", 0.2261, 0.8783, 0.6438], ["Y", 0.4859, 0.2554, 0.8249], ["N", 0.6354, 0.4283, 0.8633], ["Si", 0.4968, 0.825, 0.9126], ["O", 0.8347, 0.254, 0.7336], ["O", 0.5754, 0.8844, 0.7938], ["O", 0.2121, 0.4227, 0.7817], ["O", 0.7951, 0.9943, 0.731], ["N", 0.316, 0.7046, 0.9149], ["O", 0.5216, 0.9313, 0.8855], ["O", 0.8892, 0.6058, 0.8472], ["N", 0.6581, 0.0617, 0.6938], ["O", 0.6031, 0.438, 0.9211], ["Si", 0.4857, 0.0532, 0.8903], ["O", 0.1172, 0.4856, 0.8875], ["Si", 0.2793, 0.5768, 0.6783], ["Y", 0.6092, 0.6789, 0.6636], ["Y", 0.0679, 0.19, 0.8092], ["O", 0.7926, 0.7184, 0.643], ["O", 0.6821, 0.3709, 0.7368], ["N", 0.8251, 0.7041, 0.7566]]}, "structure_after_r2scan": {"lattice_angstrom": [[9.567, 5.524, 0.0], [-9.567, 5.524, 0.0], [0.0, 0.0, 46.405]], "sites_fractional": [["Ga", 0.9909, 0.5056, 0.6048], ["Ga", 0.1705, 0.8355, 0.6054], ["Ga", 0.9994, 0.0, 0.6], ["Ga", 0.156, 0.325, 0.6064], ["Ga", 0.3311, 0.6609, 0.6073], ["Ga", 0.3355, 0.1691, 0.6022], ["Ga", 0.4941, 0.4956, 0.6016], ["Ga", 0.6672, 0.8402, 0.6061], ["Ga", 0.4991, 0.0026, 0.6014], ["Ga", 0.6638, 0.3367, 0.6046], ["Ga", 0.8243, 0.6681, 0.6083], ["Ga", 0.8301, 0.1716, 0.6048], ["N", 0.1678, 0.667, 0.5924], ["N", 0.3318, 0.9995, 0.5889], ["N", 0.1651, 0.166, 0.59], ["N", 0.3225, 0.4927, 0.5915], ["N", 0.4956, 0.8311, 0.5916], ["N", 0.4986, 0.3341, 0.588], ["N", 0.6578, 0.6701, 0.5905], ["N", 0.8334, 0.0032, 0.5914], ["N", 0.6643, 0.1702, 0.5895], ["N", 0.8259, 0.5056, 0.5901], ["N", 0.9999, 0.8319, 0.5923], ["N", 0.9961, 0.3384, 0.5919], ["Ga", 0.1674, 0.6666, 0.5497], ["Ga", 0.333, 0.9998, 0.5479], ["Ga", 0.1677, 0.1679, 0.548], ["Ga", 0.3314, 0.499, 0.5493], ["Ga", 0.4989, 0.8318, 0.5492], ["Ga", 0.5009, 0.3337, 0.5475], ["Ga", 0.6661, 0.6674, 0.549], ["Ga", 0.8319, 0.0001, 0.5485], ["Ga", 0.6665, 0.1682, 0.5483], ["Ga", 0.8316, 0.5008, 0.549], ["Ga", 0.9996, 0.8311, 0.5492], ["Ga", 0.9997, 0.3346, 0.5495], ["N", 0.0, 0.5, 0.5349], ["N", 0.1667, 0.8333, 0.5349], ["N", 0.0, 0.0, 0.5349], ["N", 0.1667, 0.3333, 0.5349], ["N", 0.3333, 0.6667, 0.5349], ["N", 0.3333, 0.1667, 0.5349], ["N", 0.5, 0.5, 0.5349], ["N", 0.6667, 0.8333, 0.5349], ["N", 0.5, 0.0, 0.5349], ["N", 0.6667, 0.3333, 0.5349], ["N", 0.8333, 0.6667, 0.5349], ["N", 0.8333, 0.1667, 0.5349], ["Ga", 0.0, 0.5, 0.4927], ["Ga", 0.1667, 0.8333, 0.4927], ["Ga", 0.0, 0.0, 0.4927], ["Ga", 0.1667, 0.3333, 0.4927], ["Ga", 0.3333, 0.6667, 0.4927], ["Ga", 0.3333, 0.1667, 0.4927], ["Ga", 0.5, 0.5, 0.4927], ["Ga", 0.6667, 0.8333, 0.4927], ["Ga", 0.5, 0.0, 0.4927], ["Ga", 0.6667, 0.3333, 0.4927], ["Ga", 0.8333, 0.6667, 0.4927], ["Ga", 0.8333, 0.1667, 0.4927], ["N", 0.1667, 0.6667, 0.4789], ["N", 0.3333, 1.0, 0.4789], ["N", 0.1667, 0.1667, 0.4789], ["N", 0.3333, 0.5, 0.4789], ["N", 0.5, 0.8333, 0.4789], ["N", 0.5, 0.3333, 0.4789], ["N", 0.6667, 0.6667, 0.4789], ["N", 0.8333, 1.0, 0.4789], ["N", 0.6667, 0.1667, 0.4789], ["N", 0.8333, 0.5, 0.4789], ["N", 0.0, 0.8333, 0.4789], ["N", 1.0, 0.3333, 0.4789], ["Ga", 0.1667, 0.6667, 0.4367], ["Ga", 0.3333, 1.0, 0.4367], ["Ga", 0.1667, 0.1667, 0.4367], ["Ga", 0.3333, 0.5, 0.4367], ["Ga", 0.5, 0.8333, 0.4367], ["Ga", 0.5, 0.3333, 0.4367], ["Ga", 0.6667, 0.6667, 0.4367], ["Ga", 0.8333, 1.0, 0.4367], ["Ga", 0.6667, 0.1667, 0.4367], ["Ga", 0.8333, 0.5, 0.4367], ["Ga", 0.0, 0.8333, 0.4367], ["Ga", 1.0, 0.3333, 0.4367], ["N", 0.0, 0.5, 0.4229], ["N", 0.1667, 0.8333, 0.4229], ["N", 0.0, 0.0, 0.4229], ["N", 0.1667, 0.3333, 0.4229], ["N", 0.3333, 0.6667, 0.4229], ["N", 0.3333, 0.1667, 0.4229], ["N", 0.5, 0.5, 0.4229], ["N", 0.6667, 0.8333, 0.4229], ["N", 0.5, 0.0, 0.4229], ["N", 0.6667, 0.3333, 0.4229], ["N", 0.8333, 0.6667, 0.4229], ["N", 0.8333, 0.1667, 0.4229], ["Ga", 0.0, 0.5, 0.3808], ["Ga", 0.1667, 0.8333, 0.3808], ["Ga", 0.0, 0.0, 0.3808], ["Ga", 0.1667, 0.3333, 0.3808], ["Ga", 0.3333, 0.6667, 0.3808], ["Ga", 0.3333, 0.1667, 0.3808], ["Ga", 0.5, 0.5, 0.3808], ["Ga", 0.6667, 0.8333, 0.3808], ["Ga", 0.5, 0.0, 0.3808], ["Ga", 0.6667, 0.3333, 0.3808], ["Ga", 0.8333, 0.6667, 0.3808], ["Ga", 0.8333, 0.1667, 0.3808], ["N", 0.1667, 0.6667, 0.367], ["N", 0.3333, 1.0, 0.367], ["N", 0.1667, 0.1667, 0.367], ["N", 0.3333, 0.5, 0.367], ["N", 0.5, 0.8333, 0.367], ["N", 0.5, 0.3333, 0.367], ["N", 0.6667, 0.6667, 0.367], ["N", 0.8333, 1.0, 0.367], ["N", 0.6667, 0.1667, 0.367], ["N", 0.8333, 0.5, 0.367], ["N", 0.0, 0.8333, 0.367], ["N", 1.0, 0.3333, 0.367], ["H", 0.3333, 1.0, 0.345], ["H", 0.1667, 0.1667, 0.345], ["H", 0.3333, 0.5, 0.345], ["H", 0.5, 0.8333, 0.345], ["H", 0.6667, 0.6667, 0.345], ["H", 0.6667, 0.1667, 0.345], ["H", 0.8333, 0.5, 0.345], ["H", 0.0, 0.8333, 0.345], ["H", 1.0, 0.3333, 0.345], ["Ga", 0.0082, 0.5042, 0.9967], ["Ga", 0.1729, 0.829, 0.9995], ["Ga", 0.0013, 0.0015, 0.9997], ["Ga", 0.1708, 0.3308, 0.006], ["Ga", 0.3386, 0.6657, 0.0052], ["Ga", 0.3479, 0.16, 0.0018], ["Ga", 0.5059, 0.5005, 0.0022], ["Ga", 0.6737, 0.8348, 0.9993], ["Ga", 0.4977, 0.0072, 0.0036], ["Ga", 0.6804, 0.3363, 0.9955], ["Ga", 0.8328, 0.6644, 0.9922], ["Ga", 0.8318, 0.1633, 0.0011], ["N", 0.1682, 0.6622, 0.015], ["N", 0.3267, 0.9913, 0.0178], ["N", 0.1768, 0.1632, 0.0137], ["N", 0.338, 0.4982, 0.017], ["N", 0.5043, 0.8385, 0.0137], ["N", 0.5107, 0.3327, 0.0123], ["N", 0.6731, 0.6674, 0.0132], ["N", 0.8404, 0.0042, 0.0155], ["N", 0.669, 0.1708, 0.0144], ["N", 0.842, 0.5045, 0.0112], ["N", 0.0013, 0.8308, 0.0101], ["N", 0.0012, 0.334, 0.0127], ["Ga", 0.1652, 0.6658, 0.0564], ["Ga", 0.3315, 0.9982, 0.0581], ["Ga", 0.1675, 0.164, 0.0563], ["Ga", 0.3348, 0.5001, 0.058], ["Ga", 0.502, 0.835, 0.0562], ["Ga", 0.5026, 0.3333, 0.0554], ["Ga", 0.6695, 0.6678, 0.0551], ["Ga", 0.8343, 0.0007, 0.0564], ["Ga", 0.6674, 0.1689, 0.0561], ["Ga", 0.8347, 0.5018, 0.0538], ["Ga", 0.999, 0.8315, 0.0539], ["Ga", 0.9985, 0.3344, 0.0557], ["N", 0.0, 0.5, 0.0698], ["N", 0.1667, 0.8333, 0.0698], ["N", 0.0, 0.0, 0.0698], ["N", 0.1667, 0.3333, 0.0698], ["N", 0.3333, 0.6667, 0.0698], ["N", 0.3333, 0.1667, 0.0698], ["N", 0.5, 0.5, 0.0698], ["N", 0.6667, 0.8333, 0.0698], ["N", 0.5, 0.0, 0.0698], ["N", 0.6667, 0.3333, 0.0698], ["N", 0.8333, 0.6667, 0.0698], ["N", 0.8333, 0.1667, 0.0698], ["Ga", 0.0, 0.5, 0.1119], ["Ga", 0.1667, 0.8333, 0.1119], ["Ga", 0.0, 0.0, 0.1119], ["Ga", 0.1667, 0.3333, 0.1119], ["Ga", 0.3333, 0.6667, 0.1119], ["Ga", 0.3333, 0.1667, 0.1119], ["Ga", 0.5, 0.5, 0.1119], ["Ga", 0.6667, 0.8333, 0.1119], ["Ga", 0.5, 0.0, 0.1119], ["Ga", 0.6667, 0.3333, 0.1119], ["Ga", 0.8333, 0.6667, 0.1119], ["Ga", 0.8333, 0.1667, 0.1119], ["N", 0.1667, 0.6667, 0.1257], ["N", 0.3333, 1.0, 0.1257], ["N", 0.1667, 0.1667, 0.1257], ["N", 0.3333, 0.5, 0.1257], ["N", 0.5, 0.8333, 0.1257], ["N", 0.5, 0.3333, 0.1257], ["N", 0.6667, 0.6667, 0.1257], ["N", 0.8333, 1.0, 0.1257], ["N", 0.6667, 0.1667, 0.1257], ["N", 0.8333, 0.5, 0.1257], ["N", 0.0, 0.8333, 0.1257], ["N", 1.0, 0.3333, 0.1257], ["Ga", 0.1667, 0.6667, 0.1679], ["Ga", 0.3333, 1.0, 0.1679], ["Ga", 0.1667, 0.1667, 0.1679], ["Ga", 0.3333, 0.5, 0.1679], ["Ga", 0.5, 0.8333, 0.1679], ["Ga", 0.5, 0.3333, 0.1679], ["Ga", 0.6667, 0.6667, 0.1679], ["Ga", 0.8333, 1.0, 0.1679], ["Ga", 0.6667, 0.1667, 0.1679], ["Ga", 0.8333, 0.5, 0.1679], ["Ga", 0.0, 0.8333, 0.1679], ["Ga", 1.0, 0.3333, 0.1679], ["N", 0.0, 0.5, 0.1817], ["N", 0.1667, 0.8333, 0.1817], ["N", 0.0, 0.0, 0.1817], ["N", 0.1667, 0.3333, 0.1817], ["N", 0.3333, 0.6667, 0.1817], ["N", 0.3333, 0.1667, 0.1817], ["N", 0.5, 0.5, 0.1817], ["N", 0.6667, 0.8333, 0.1817], ["N", 0.5, 0.0, 0.1817], ["N", 0.6667, 0.3333, 0.1817], ["N", 0.8333, 0.6667, 0.1817], ["N", 0.8333, 0.1667, 0.1817], ["Ga", 0.0, 0.5, 0.2239], ["Ga", 0.1667, 0.8333, 0.2239], ["Ga", 0.0, 0.0, 0.2239], ["Ga", 0.1667, 0.3333, 0.2239], ["Ga", 0.3333, 0.6667, 0.2239], ["Ga", 0.3333, 0.1667, 0.2239], ["Ga", 0.5, 0.5, 0.2239], ["Ga", 0.6667, 0.8333, 0.2239], ["Ga", 0.5, 0.0, 0.2239], ["Ga", 0.6667, 0.3333, 0.2239], ["Ga", 0.8333, 0.6667, 0.2239], ["Ga", 0.8333, 0.1667, 0.2239], ["N", 0.1667, 0.6667, 0.2377], ["N", 0.3333, 1.0, 0.2377], ["N", 0.1667, 0.1667, 0.2377], ["N", 0.3333, 0.5, 0.2377], ["N", 0.5, 0.8333, 0.2377], ["N", 0.5, 0.3333, 0.2377], ["N", 0.6667, 0.6667, 0.2377], ["N", 0.8333, 1.0, 0.2377], ["N", 0.6667, 0.1667, 0.2377], ["N", 0.8333, 0.5, 0.2377], ["N", 0.0, 0.8333, 0.2377], ["N", 1.0, 0.3333, 0.2377], ["H", 0.3333, 1.0, 0.2596], ["H", 0.1667, 0.1667, 0.2596], ["H", 0.3333, 0.5, 0.2596], ["H", 0.5, 0.8333, 0.2596], ["H", 0.6667, 0.6667, 0.2596], ["H", 0.6667, 0.1667, 0.2596], ["H", 0.8333, 0.5, 0.2596], ["H", 0.0, 0.8333, 0.2596], ["H", 1.0, 0.3333, 0.2596], ["O", 0.9525, 0.5445, 0.6404], ["O", 0.3535, 0.8207, 0.8294], ["O", 0.6135, 0.6907, 0.7096], ["O", 0.4047, 0.0492, 0.8594], ["N", 0.2457, 0.825, 0.9621], ["Si", 0.9756, 0.567, 0.6742], ["O", 0.9195, 0.3028, 0.8025], ["O", 0.7823, 0.1556, 0.6421], ["O", 0.741, 0.0802, 0.8308], ["O", 0.1908, 0.3337, 0.9654], ["O", 0.7674, 0.041, 0.9149], ["Si", 0.3099, 0.231, 0.765], ["N", 0.3679, 0.1752, 0.6417], ["O", 0.0057, 0.7113, 0.6877], ["Si", 0.265, 0.1054, 0.9069], ["O", 0.8488, 0.9905, 0.792], ["Y", 0.5263, 0.7993, 0.7354], ["Si", 0.0279, 0.6773, 0.8305], ["Si", 0.753, 0.4964, 0.9352], ["O", 0.0612, 0.541, 0.9563], ["Si", 0.325, 0.3191, 0.7027], ["O", 0.9507, 0.5289, 0.7479], ["O", 0.0895, 0.5639, 0.8344], ["O", 0.7873, 0.1563, 0.9623], ["N", 0.8565, 0.3434, 0.8582], ["O", 0.3024, 0.7136, 0.7785], ["O", 0.6463, 0.3506, 0.6433], ["O", 0.3528, 0.018, 0.6886], ["Si", 0.3728, 0.4889, 0.7868], ["Y", 0.2171, 0.801, 0.7027], ["O", 0.4119, 0.6076, 0.814], ["O", 0.0873, 0.2422, 0.6418], ["Y", 0.9251, 0.9319, 0.753], ["Si", 0.2699, 0.5516, 0.8951], ["O", 0.6622, 0.2609, 0.8137], ["O", 0.0065, 0.0457, 0.9606], ["Si", 0.0406, 0.4227, 0.8551], ["O", 0.1403, 0.1143, 0.771], ["O", 0.6415, 0.8829, 0.6463], ["Si", 0.958, 0.6825, 0.7612], ["O", 0.7424, 0.3723, 0.9565], ["O", 0.6824, 0.8187, 0.8351], ["O", 0.0973, 0.8101, 0.7432], ["Si", 0.3862, 0.971, 0.9475], ["Y", 0.8227, 0.8411, 0.9255], ["N", 0.7115, 0.8716, 0.9615], ["O", 0.0345, 0.0193, 0.8395], ["O", 0.2426, 0.1729, 0.9359], ["O", 0.4704, 0.4903, 0.9638], ["Y", 0.0781, 0.5063, 0.7848], ["Si", 0.7951, 0.4602, 0.8674], ["Si", 0.8319, 0.3984, 0.7274], ["Si", 0.2902, 0.9217, 0.8386], ["Si", 0.0237, 0.9126, 0.8638], ["O", 0.1161, 0.008, 0.8923], ["Si", 0.6514, 0.0319, 0.6585], ["N", 0.246, 0.4119, 0.6868], ["O", 0.3769, 0.5877, 0.8697], ["O", 0.8609, 0.4369, 0.6936], ["Si", 0.7145, 0.9407, 0.8129], ["O", 0.3501, 0.6319, 0.6467], ["N", 0.1206, 0.8284, 0.8508], ["Si", 0.7891, 0.244, 0.8249], ["O", 0.0971, 0.3251, 0.8449], ["O", 0.3775, 0.2417, 0.8879], ["O", 0.3162, 0.6118, 0.9653], ["Si", 0.1055, 0.2491, 0.6765], ["N", 0.3905, 0.3453, 0.795], ["O", 0.5001, 0.0158, 0.6434], ["O", 0.4471, 0.1, 0.9709], ["Si", 0.355, 0.0272, 0.6541], ["Si", 0.2155, 0.6708, 0.9475], ["Si", 0.8104, 0.122, 0.7115], ["O", 0.1828, 0.1696, 0.6915], ["O", 0.8322, 0.4806, 0.9038], ["Si", 0.5465, 0.3276, 0.8933], ["O", 0.3092, 0.0254, 0.8124], ["Y", 0.8659, 0.2708, 0.9159], ["N", 0.0337, 0.6943, 0.7945], ["O", 0.4108, 0.923, 0.7367], ["N", 0.8177, 0.6544, 0.951], ["Y", 0.597, 0.6582, 0.8639], ["O", 0.4785, 0.6015, 0.7625], ["N", 0.3511, 0.3408, 0.7378], ["O", 0.489, 0.4681, 0.641], ["O", 0.035, 0.2338, 0.9204], ["O", 0.3017, 0.4586, 0.9185], ["N", 0.3483, 0.0153, 0.9151], ["Y", 0.6017, 0.526, 0.7369], ["O", 0.8724, 0.8093, 0.8792], ["Y", 0.2761, 0.909, 0.772], ["O", 0.3849, 0.1346, 0.7597], ["Si", 0.4102, 0.75, 0.8052], ["O", 0.3639, 0.7005, 0.7012], ["Si", 0.3319, 0.4782, 0.952], ["O", 0.5877, 0.7523, 0.907], ["N", 0.4847, 0.347, 0.6909], ["Si", 0.108, 0.1896, 0.9436], ["Y", 0.5117, 0.1493, 0.7204], ["O", 0.5983, 0.2052, 0.8968], ["N", 0.5182, 0.9341, 0.9413], ["O", 0.1271, 0.5731, 0.6806], ["O", 0.9533, 0.1829, 0.6922], ["Si", 0.6971, 0.0007, 0.9468], ["Si", 0.5004, 0.3342, 0.6551], ["O", 0.2255, 0.8786, 0.6435], ["Y", 0.4746, 0.248, 0.8248], ["N", 0.6233, 0.418, 0.8632], ["Si", 0.4844, 0.8162, 0.9124], ["O", 0.8394, 0.2559, 0.7328], ["O", 0.5652, 0.8762, 0.7935], ["O", 0.2034, 0.4139, 0.7828], ["O", 0.7865, 0.9899, 0.7316], ["N", 0.3031, 0.6975, 0.915], ["O", 0.5078, 0.9209, 0.8851], ["O", 0.8777, 0.5957, 0.8469], ["N", 0.6551, 0.0633, 0.6939], ["O", 0.5929, 0.4282, 0.9212], ["Si", 0.4732, 0.0436, 0.89], ["O", 0.1006, 0.476, 0.888], ["Si", 0.2745, 0.5732, 0.6784], ["Y", 0.606, 0.6775, 0.6647], ["Y", 0.0554, 0.1809, 0.8099], ["O", 0.789, 0.7264, 0.6419], ["O", 0.679, 0.3658, 0.7365], ["N", 0.82, 0.6999, 0.756]]}, "definitions": "The barrier for holes is the channel's valence edge less the insulator's, and that for electrons is the insulator's conduction edge less the channel's. By our own rule, the glass's valence edge passes over one filled level for every 20 anions, which in oxides usually puts it 0.2 to 0.7 eV under the highest, and with nitrogen can put it further. Its conduction edge passes over up to as many empty levels that are spread over fewer than ten atoms.", "run_times": ["r²SCAN and HSE06 on the channel's crystal (4 atoms): 11 s on 16 vCPUs (Intel Xeon).", "melt, quench and vibrations of the glass with PET-MAD, 6 runs (115 atoms): 2,150 to 2,981 s each on 4 vCPUs (AMD EPYC).", "r²SCAN relaxation of the glass in the DFT code, 6 runs (115 atoms): 141 to 360 s each on 16 vCPUs (AMD EPYC, Intel Xeon).", "levels of the glass in the DFT code, once with HSE06 and twice with dielectric-dependent PBE0, 6 runs (115 atoms): 164 to 288 s each on 16 vCPUs (AMD EPYC, Intel Xeon).", "melt and quench of the insulator on the channel with PET-MAD, 10 runs (294 atoms): 1,174 to 3,947 s each on 16 vCPUs (AMD EPYC, Intel Xeon).", "r²SCAN relaxation of the stack in the DFT code, 10 runs (384 atoms): 326 to 745 s each on 16 vCPUs (AMD EPYC, Intel Xeon)."]}